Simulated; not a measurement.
{"material": "amorphous SiO₂/largely crystalline HfO₂ with an oxide layer of 50% B and 50% V", "family": "dipole layers between amorphous silica and largely crystalline hafnia", "design": {"dopant": "B", "codopant": "V", "share": 50}, "added_cations_1e14_per_cm2": {"B": 3.63, "V": 3.63}, "method": "Learned potentials made this structure. NEP89 quenched the two films, and PET-MAD relaxed them, and then, with every mass set to 25 u, melted the middle of the stack at 5000 K, held it at 3200 K for 4.5 ps, cooled it to 1400 K in 9 ps and then to 100 K, and relaxed it. r²SCAN at 500 eV (PAW, Γ point, dipole correction) then relaxed it for up to 12 steps, towards 0.12 eV/Å. Atoms tagged 0 stayed where the potentials put them, and those tagged 2 moved as one body. The undoped stacks' and crystalline oxides' values were calculated beforehand in the DFT code, with the same PAW files. A threshold shift is the vacuum step of a blank, which is the same stack with a layer of HfO₂, less this stack's.", "check_against_measurements": "This method missed its check: for six elements, differences between mean shifts were 0.32 V off, where 0.25 was allowed and predicting no change gives 0.44. That supports a large change's direction, and not its size. The other quantities are unchecked. No measured shift was compared for B. No measured shift was compared for V.", "limits": "There is no silicon channel, gate metal or fixed charge, and the layer was put at the interface by hand. The potentials have no explicit long-range electrostatics. PET-MAD's energies favour large dipoles more than r²SCAN's do, so it probably exaggerates differences between layers. The slab's free faces can set its gap. The melt's height is fixed by an assumed volume for each oxide, which the added thickness mostly repeats.", "note": "This is one small glass. Its step scatters from glass to glass by 0.6 to 1.2 V, depending on the layer, so only the mean of many is a prediction. A state's shares are as the DFT code divides it among the atoms, and another division would give other shares.", "zero_of_the_shifts": "The blank only adds HfO₂ to HfO₂, which should shift nothing, yet its vacuum step lies 0.26 ± 0.05 V from that of the stack with no layer, for an unknown cause. So the zero of these shifts is unsure by about that much, and those from the blank were mostly more negative than the measured ones. This layer's mean shift is negative from the blank and positive from the stack with no layer, so the calculation doesn't show which way it moves a threshold.", "threshold_shift_of_all_cells_V": {"mean": -0.164, "standard_error": 0.074, "cells": 119, "mean_from_the_stack_with_no_layer": 0.111}, "r2SCAN": {"vacuum_step_hafnia_less_silica_eV": -1.821, "slab_gap_eV": 1.565, "highest_filled_state_shares": {"Si": 0.0, "O": 0.94, "Hf": 0.02, "B": 0.03, "V": 0.01}, "lowest_empty_state_shares": {"Si": 0.0, "O": 0.22, "Hf": 0.02, "B": 0.0, "V": 0.75}, "threshold_shift_V": 0.194, "largest_force_left_eV_per_angstrom": 0.084, "dopants": {"B": {"effective_coordination_number": 3.19, "oxygen_bond_angstrom": 1.397, "share_of_its_oxygens_on_Si": 0.25, "share_of_its_oxygens_on_Hf": 0.5}, "V": {"effective_coordination_number": 3.71, "oxygen_bond_angstrom": 1.727, "share_of_its_oxygens_on_Si": 0.12, "share_of_its_oxygens_on_Hf": 0.71}}, "Si_O_Si_bridges": 44, "oxygens_on_one_Si": 8, "O_O_bonds": 0}, "structure_from_the_learned_potentials": {"cell_angstrom": [10.5, 10.5, 29.0], "elements": "Si Si O O Si O O Si O Si Si Si O O O O Si Si O O O O Si O O O O O Si O Si O O O O O Si O Si O Si O O O O O O O O O Si O Si Si Si Si O Si O O O O O Si Si O O O O O O Si O O O O O O Hf O O O O O Hf O O Hf O Hf O O Hf O O O Hf Hf O Hf Hf O O Hf O O O O Hf Hf O Hf Hf Hf O O O O Hf O O O O O O O Hf O Hf Hf O O Hf O O O O Hf Hf Hf O Hf O O O O O O B V O O O V O O O B O O O O B V B O O V", "tags": "100111101110010111010010101001011010100111000111111010001110000100111010112212212112222221111121121222211212222121211112221111112122212121211122111111111111111111111111", "positions_angstrom": [[5.756, 4.23, 13.86], [10.06, 7.42, 6.124], [2.42, 7.739, 7.262], [3.312, 7.859, 9.475], [0.481, 9.401, 11.518], [0.718, 3.367, 9.332], [6.678, 3.876, 10.358], [6.4, 3.985, 6.67], [6.625, 0.548, 10.791], [2.918, 0.587, 11.871], [8.354, 9.406, 13.137], [7.18, 6.887, 5.817], [9.618, 8.591, 7.175], [4.429, 10.475, 12.127], [2.889, 2.609, 8.186], [0.635, 9.756, 9.929], [0.179, 4.32, 10.482], [7.918, 3.69, 9.35], [6.654, 5.325, 5.727], [8.288, 2.076, 9.363], [2.307, 5.9, 5.466], [6.117, 7.909, 5.087], [5.349, 4.67, 10.767], [0.992, 3.598, 6.66], [4.128, 4.087, 9.868], [8.722, 7.001, 5.258], [1.106, 5.657, 10.544], [6.251, 1.048, 8.234], [8.091, 9.01, 7.54], [3.496, 1.861, 16.595], [3.432, 8.661, 8.112], [2.572, 0.919, 10.31], [1.729, 10.054, 12.314], [0.709, 1.144, 8.107], [5.239, 4.635, 12.371], [4.889, 4.062, 7.239], [0.638, 4.347, 13.43], [2.571, 5.163, 7.94], [4.986, 8.916, 5.712], [3.226, 6.988, 11.767], [1.661, 0.241, 9.125], [0.621, 7.825, 11.773], [0.806, 8.001, 5.219], [0.138, 6.085, 6.884], [6.625, 2.439, 6.089], [6.891, 9.091, 12.491], [9.504, 9.861, 12.076], [6.819, 0.992, 16.452], [0.307, 3.656, 11.972], [9.132, 4.553, 10.002], [4.322, 7.41, 10.628], [2.778, 10.134, 8.105], [1.635, 6.577, 11.784], [1.266, 2.675, 7.995], [3.678, 4.028, 8.306], [6.469, 0.862, 6.609], [5.371, 6.229, 10.341], [5.809, 9.867, 11.54], [5.014, 2.873, 14.227], [7.447, 4.266, 7.869], [7.717, 10.283, 6.553], [4.834, 8.659, 7.318], [3.55, 8.438, 5.025], [7.362, 0.721, 9.367], [1.484, 5.181, 6.715], [7.299, 7.582, 7.303], [2.824, 1.854, 12.806], [8.01, 9.749, 9.002], [8.998, 8.155, 13.992], [5.354, 0.035, 5.684], [5.309, 8.677, 10.609], [2.321, 7.546, 5.647], [2.515, 8.101, 20.176], [2.398, 9.85, 18.098], [3.613, 4.496, 23.924], [6.059, 7.991, 23.972], [7.649, 1.126, 20.201], [6.378, 6.239, 22.16], [7.495, 0.991, 22.439], [1.508, 3.507, 14.49], [3.658, 6.236, 21.963], [6.389, 8.868, 15.889], [5.041, 7.996, 19.344], [8.912, 9.738, 21.963], [7.496, 4.49, 22.446], [8.866, 7.991, 23.92], [3.612, 0.992, 23.915], [2.247, 7.988, 22.441], [6.054, 0.986, 23.964], [1.205, 4.652, 18.773], [2.072, 0.379, 15.293], [8.658, 8.238, 16.711], [8.776, 9.784, 19.843], [10.317, 4.36, 16.995], [8.86, 0.993, 23.916], [5.142, 6.29, 17.126], [1.368, 7.905, 18.212], [10.16, 6.238, 23.548], [0.42, 1.348, 16.711], [2.247, 4.49, 22.446], [4.912, 9.736, 23.543], [6.377, 2.741, 22.157], [1.132, 9.739, 22.161], [3.158, 2.391, 14.663], [2.437, 0.902, 20.231], [6.057, 4.486, 23.975], [4.71, 0.183, 14.963], [8.906, 2.744, 21.963], [4.909, 6.237, 23.551], [2.244, 0.991, 22.444], [3.657, 2.747, 21.965], [8.792, 6.07, 19.828], [7.498, 7.988, 22.445], [4.094, 3.005, 19.912], [1.128, 6.238, 22.154], [0.069, 6.576, 18.874], [4.803, 10.249, 17.785], [7.616, 6.377, 18.284], [9.167, 2.798, 19.955], [8.864, 4.496, 23.921], [3.66, 9.736, 21.959], [1.127, 2.739, 22.154], [4.99, 0.99, 20.018], [8.102, 7.96, 20.384], [2.475, 4.554, 20.376], [10.103, 0.907, 20.21], [1.012, 0.77, 18.825], [7.38, 4.034, 13.869], [10.159, 9.738, 23.55], [3.925, 6.306, 19.801], [0.809, 7.986, 23.971], [0.803, 0.991, 23.973], [4.909, 2.739, 23.55], [5.026, 4.713, 19.962], [0.807, 4.487, 23.971], [7.779, 4.355, 20.335], [3.616, 7.99, 23.914], [3.836, 9.8, 19.708], [10.158, 2.739, 23.548], [6.436, 7.781, 17.745], [10.453, 9.421, 18.722], [6.384, 1.086, 18.495], [6.383, 9.737, 22.152], [8.906, 6.241, 21.963], [0.362, 2.696, 18.677], [10.314, 10.063, 15.35], [2.88, 3.293, 18.324], [1.406, 5.748, 13.155], [4.884, 5.301, 16.218], [9.712, 2.829, 16.876], [9.647, 4.683, 14.024], [8.883, 2.89, 15.35], [0.708, 7.666, 16.266], [9.799, 8.388, 15.587], [7.847, 0.098, 14.162], [4.071, 4.176, 16.419], [7.262, 9.69, 18.511], [8.609, 3.898, 14.383], [5.434, 5.406, 14.943], [8.394, 2.5, 17.997], [5.174, 2.711, 18.104], [3.437, 8.644, 16.125], [3.948, 3.028, 17.31], [6.457, 10.409, 15.261], [0.79, 0.42, 15.723], [2.556, 6.213, 18.289], [10.241, 4.526, 20.145], [3.648, 10.202, 16.368]]}, "structure_after_r2SCAN": {"cell_angstrom": [10.5, 10.5, 29.0], "elements": "Si Si O O Si O O Si O Si Si Si O O O O Si Si O O O O Si O O O O O Si O Si O O O O O Si O Si O Si O O O O O O O O O Si O Si Si Si Si O Si O O O O O Si Si O O O O O O Si O O O O O O Hf O O O O O Hf O O Hf O Hf O O Hf O O O Hf Hf O Hf Hf O O Hf O O O O Hf Hf O Hf Hf Hf O O O O Hf O O O O O O O Hf O Hf Hf O O Hf O O O O Hf Hf Hf O Hf O O O O O O B V O O O V O O O B O O O O B V B O O V", "tags": "100111101110010111010010101001011010100111000111111010001110000100111010112212212112222221111121121222211212222121211112221111112122212121211122111111111111111111111111", "positions_angstrom": [[5.638, 4.674, 13.9], [10.06, 7.42, 6.124], [2.42, 7.739, 7.262], [3.335, 8.017, 9.542], [0.43, 9.542, 11.584], [0.734, 3.406, 9.324], [6.662, 3.931, 10.369], [6.4, 3.985, 6.67], [6.563, 0.53, 10.78], [2.885, 0.699, 11.89], [8.294, 9.848, 13.275], [7.18, 6.887, 5.817], [9.618, 8.591, 7.175], [4.38, 10.565, 12.18], [2.889, 2.609, 8.186], [0.611, 9.842, 9.986], [0.152, 4.382, 10.438], [7.892, 3.698, 9.355], [6.654, 5.325, 5.727], [8.251, 2.082, 9.409], [2.307, 5.9, 5.466], [6.117, 7.909, 5.087], [5.327, 4.737, 10.729], [0.992, 3.598, 6.66], [4.12, 4.058, 9.876], [8.722, 7.001, 5.258], [1.013, 5.762, 10.523], [6.251, 1.048, 8.234], [8.091, 9.01, 7.54], [3.382, 2.651, 16.677], [3.432, 8.661, 8.112], [2.585, 0.945, 10.309], [1.671, 10.216, 12.383], [0.709, 1.144, 8.107], [5.25, 4.893, 12.334], [4.889, 4.062, 7.239], [0.506, 4.46, 13.367], [2.571, 5.163, 7.94], [4.986, 8.916, 5.712], [3.156, 6.993, 11.756], [1.668, 0.255, 9.133], [0.577, 7.958, 11.817], [0.806, 8.001, 5.219], [0.138, 6.085, 6.884], [6.625, 2.439, 6.089], [6.864, 9.344, 12.714], [9.467, 10.075, 12.154], [6.697, 1.725, 16.481], [0.266, 3.722, 11.926], [9.112, 4.58, 9.952], [4.289, 7.424, 10.671], [2.778, 10.134, 8.105], [1.548, 6.671, 11.77], [1.266, 2.675, 7.995], [3.678, 4.028, 8.306], [6.469, 0.862, 6.609], [5.267, 6.252, 10.17], [5.767, 9.926, 11.657], [4.757, 3.436, 14.359], [7.447, 4.266, 7.869], [7.717, 10.283, 6.553], [4.834, 8.659, 7.318], [3.55, 8.438, 5.025], [7.339, 0.715, 9.38], [1.484, 5.181, 6.715], [7.299, 7.582, 7.303], [2.841, 2.01, 12.778], [8.001, 9.75, 9.006], [8.95, 8.735, 14.296], [5.354, 0.035, 5.684], [5.35, 8.592, 10.904], [2.321, 7.546, 5.647], [2.441, 8.926, 20.376], [2.345, 10.707, 18.346], [3.529, 5.345, 24.102], [5.974, 8.84, 24.149], [7.56, 1.961, 20.375], [6.294, 7.088, 22.337], [7.411, 1.84, 22.617], [1.292, 3.608, 14.475], [3.573, 7.084, 22.141], [6.346, 9.659, 15.986], [4.939, 8.767, 19.46], [8.828, 10.587, 22.14], [7.412, 5.339, 22.623], [8.782, 8.84, 24.098], [3.528, 1.84, 24.092], [2.162, 8.837, 22.619], [5.969, 1.835, 24.142], [1.128, 5.471, 18.908], [1.909, 0.882, 15.588], [8.523, 8.939, 16.992], [8.7, 10.626, 20.006], [10.18, 5.11, 17.095], [8.776, 1.842, 24.094], [5.276, 7.115, 16.949], [1.343, 8.733, 18.406], [10.076, 7.087, 23.726], [0.336, 2.067, 16.945], [2.163, 5.339, 22.623], [4.827, 10.586, 23.721], [6.293, 3.59, 22.335], [1.048, 10.588, 22.339], [3.021, 2.611, 14.648], [2.391, 1.795, 20.425], [5.973, 5.335, 24.153], [4.49, 0.807, 15.139], [8.821, 3.593, 22.141], [4.825, 7.086, 23.729], [2.159, 1.84, 22.621], [3.572, 3.596, 22.142], [8.736, 6.919, 20.008], [7.414, 8.837, 22.622], [3.97, 3.776, 20.03], [1.044, 7.087, 22.332], [0.011, 7.404, 19.016], [4.758, 11.024, 17.966], [7.489, 7.14, 18.528], [9.048, 3.639, 20.124], [8.78, 5.345, 24.099], [3.576, 10.585, 22.136], [1.042, 3.588, 22.332], [4.946, 1.789, 20.172], [8.037, 8.812, 20.558], [2.362, 5.374, 20.534], [10.019, 1.761, 20.407], [0.94, 1.618, 19.05], [7.218, 4.293, 14.018], [10.075, 10.587, 23.728], [3.824, 7.102, 20.017], [0.724, 8.836, 24.149], [0.718, 1.84, 24.15], [4.824, 3.588, 23.728], [4.906, 5.496, 20.107], [0.723, 5.336, 24.149], [7.706, 5.206, 20.524], [3.532, 8.838, 24.091], [3.807, 10.617, 19.905], [10.074, 3.588, 23.726], [6.374, 8.528, 17.85], [10.411, 10.244, 18.945], [6.344, 1.911, 18.601], [6.298, 10.586, 22.329], [8.822, 7.09, 22.14], [0.243, 3.52, 18.83], [10.063, 10.844, 15.589], [2.766, 4.098, 18.427], [1.32, 5.835, 13.134], [4.922, 6.021, 16.189], [9.623, 3.558, 17.06], [9.499, 4.87, 13.845], [8.818, 3.404, 15.542], [0.622, 8.496, 16.48], [9.668, 9.138, 15.861], [7.721, 0.667, 14.122], [4.102, 5.013, 16.62], [7.211, 10.534, 18.645], [8.484, 4.212, 14.43], [5.398, 5.961, 14.867], [8.264, 3.26, 18.176], [5.05, 3.45, 18.235], [3.355, 9.278, 16.588], [3.859, 3.819, 17.37], [6.336, 11.143, 15.289], [0.622, 1.102, 15.979], [2.509, 7.031, 18.466], [10.159, 5.355, 20.28], [3.548, 10.865, 16.653]]}, "run_times": ["melt and quench of 2 cells with the learned potential PET-MAD, 64 runs (168 atoms): 3,073 to 8,856 s each on 4 vCPUs (AMD EPYC, Intel Xeon).", "r²SCAN relaxation, 128 runs (168 atoms): 133 to 904 s each on 16 vCPUs (AMD EPYC, Intel Xeon).", "HSE06 single point, 4 runs (168 atoms): 426 to 1,150 s each on 16 vCPUs (AMD EPYC, Intel Xeon)."]}